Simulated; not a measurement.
{"formula": "K3NpSn2S6", "space_group": "C2/m", "property": "electric field gradients and quadrupole couplings", "method": {"name": "r²SCAN+rVV10", "program": "dft", "known_error": "In our tests on 74 crystals, none a known magnet or with a U, 83 quadrupole couplings lay typically 10% from the measured ones, but small ones can be far off, and in four salts with nearly degenerate d orbitals Fe's Mössbauer splittings were mostly 1.6 to 3 times too large."}, "notes": ["The gradients are for atoms at rest. Vzz is the tensor's principal value of largest size. A coupling is the size of eQVzz/h, for the isotope's tabulated quadrupole moment Q (Stone, IAEA, INDC(NDS)-0833, 2021). A site's number counts its element's sites in the structure's order.", "Spin–orbit coupling is left out, which can move the gradients at and beside Np and Sn. In our tests it moved some heavy elements' by next to nothing, and Bi's in Bi₂Se₃ by over half.", "The gradients are those of the magnetic state, whose order, uneven filling of the orbitals or slight distortion can give a site a gradient or an asymmetry that the structure's symmetry forbids. Where it makes a site's atoms differ, the largest is given. An NQR line leaves out the hyperfine field of that order, which would split it.", "The remaining notes are on the crystal's structure and ground state.", "A partly filled 5f shell has several states in r²SCAN, and a calculation can end in one that is up to 0.1 eV per atom above the lowest, with another gap and another ranking of the magnetic orders.", "The ground state's moments on neptunium are the spins alone, without the orbital moments that spin–orbit coupling brings. The real moments on neptunium, and their order, may be quite different, or they may vanish.", "r²SCAN+rVV10 can give a metal moments that are too large, or that the real one lacks, and can choose the wrong order."], "caution": "Some of these results are doubtful; see the notes after them.", "structure": {"cell": {"a": 7.116, "b": 12.325, "c": 7.526, "beta": 108.33}, "sites": [["K", "2a", 0, 0, 0], ["K", "4g", 0, 0.3277, 0], ["Np", "2d", 0, 0.5, 0.5], ["Sn", "4h", 0, 0.1659, 0.5], ["S", "4i", 0.2478, 0, 0.704], ["S", "8j", 0.2277, 0.3397, 0.7026]], "relaxed_in": "r²SCAN+rVV10", "starting_structure": "a calculated one from the Alexandria database"}, "values": {"sites": {"K1": {"Vzz_1e21_V_per_m2": -1.84, "asymmetry": 0.05, "Vzz_axis": "at 40° to its shortest bond (to S)", "isotope": "39K", "quadrupole_coupling_size_MHz": 2.69, "highest_NQR_line_MHz": 1.34}, "K2": {"Vzz_1e21_V_per_m2": -1.67, "asymmetry": 0.11, "Vzz_axis": "at 40° to its shortest bond (to S)", "isotope": "39K", "quadrupole_coupling_size_MHz": 2.44, "highest_NQR_line_MHz": 1.22}, "Np": {"Vzz_1e21_V_per_m2": null}, "Sn": {"Vzz_1e21_V_per_m2": -0.13, "asymmetry": 0.78}, "S1": {"Vzz_1e21_V_per_m2": -5.43, "asymmetry": 0.54, "isotope": "33S", "quadrupole_coupling_size_MHz": 9.1, "highest_NQR_line_MHz": 4.77}, "S2": {"Vzz_1e21_V_per_m2": -5.32, "asymmetry": 0.65, "isotope": "33S", "quadrupole_coupling_size_MHz": 8.93, "highest_NQR_line_MHz": 4.77}}}, "ground_state": {"method": "r²SCAN+rVV10", "program": "dft", "energy_above_hull_meV_per_atom": 33, "magnetic_order": "antiferromagnetic"}, "notes_on_the_results": {"notes": ["In 10²¹ V/m², Vzz comes out as +14.6 (asymmetry 0.06) at Np. That isn't given as a value, since the f shell may be partly filled, and this calculation can't be relied on for which of its orbitals are filled.", "At Sn, S1 and S2, a coarser mesh of k-points may change the gradient by up to a quarter, or by 0.04 × 10²¹ V/m² where it is small.", "The remaining notes are on the crystal's structure and ground state.", "The ground state's Fermi level lies about 0.5 eV below a gap of about 0.5 eV, with 2 holes between them for every 24 atoms. r²SCAN puts the filled 5f levels of neptunium too high and the empty ones too low, which can close a gap."]}, "run_times": {"this_property": ["r²SCAN+rVV10 single point with electric field gradients, 2 runs (24 atoms, spin-polarised): 2.1 min (336 k-points) and 2.2 min (144 k-points) on 16 vCPUs."]}}